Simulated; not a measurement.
{"material": "monolayer MoSe₂ on Nb₂CS₂", "family": "contacts to monolayer semiconductors", "design": {"channel": "MoSe2", "contact": "Nb2CS2", "face": null}, "system": "monolayer MoSe₂ on Nb₂CS₂", "channel": "MoSe₂", "contact": "Nb₂CS₂", "contact_structure": "sulfur-ended MXene", "contact_face": "(0001)", "method": "One unstrained sheet on a slab of the contact, relaxed in r²SCAN+rVV10 by our DFT code, with 0.1 eV of Gaussian smearing, from a structure that the learned potential PET-MAD had chosen and relaxed. The free sheet's HSE06 band edges, with spin–orbit shifts from r²SCAN in VASP, are placed by the electrostatic potential at the sheet's innermost atoms. The values are the cells' weighted mean.", "check_against_measurements": {"summary": "Against published spectra of 18 monolayers on clean conductors (such as those of Bruix et al.), hole barriers were 0.20 eV off (root mean square, and 0.64 at worst), and the change from one channel to another 0.13 eV off, while three monolayer transistors' electron barriers (Xing et al. and Liu et al.) were 0.16 to 0.63 eV under the calculated ones. The change from one contact to another is much less sure: in those spectra it was 0.23 eV off, no better than predicting no change (0.20), and in devices, mostly of thicker flakes that were calculated as one sheet, it was 0.34 eV off against 0.42, a gain that rests on one laboratory's series, with only 5 of 14 large calculated changes measured at half their size or more. One more measured contact gave no result, as its relaxation didn't settle. A later comparison, with one spectrum each of MoSSe, WSSe, PtTe₂, phosphorene, arsenene and PbI₂ (such as that of Sakano et al.), was worse: their hole barriers were 0.38 eV off (0.73 for phosphorene), and a change of channel 0.41 eV, against 0.73 for predicting none. Beyond those, only the dichalcogenides of Mo and W, PtSe₂, InSe and GaSe were compared. The other properties, the metallic compounds and most of the other contacts weren't.", "properties": {"electron barrier": {"bar": "missed, with an error of 0.23 eV in a change of contact in spectra, against 0.20 for predicting no change, though it met the bar in devices and, over all the spectra, for a change of channel", "least_change_taken_as_resolved": "0.45 eV"}, "hole barrier": {"bar": "missed, with an error of 0.23 eV in a change of contact in spectra, against 0.20 for predicting no change, though it met the bar in devices and, over all the spectra, for a change of channel", "least_change_taken_as_resolved": "0.45 eV"}}, "failed": {"a barrier's change between two contacts, against spectra": "an error in a change of 0.23 eV, against a bar of 0.40 and 0.20 for predicting no change, though it beat that against devices"}}, "limits": "This is an ideal, clean and static contact to an undoped sheet, unlike a metal that is evaporated straight onto one. The free sheet's edges are moved rigidly, which leaves out the contact's screening of the gap and the mixing of their states. Barriers read from transistors can be far lower. Only pure Fe, Co and Ni have spin, and no charge density wave is looked for. The sheet can shift one thin slab's work function by up to about 0.3 eV.", "definitions": "The electron barrier is the sheet's conduction edge less the Fermi level, and the hole barrier the Fermi level less its valence edge. The spacing is between the two facing planes of atoms. The work of separation parts the two without letting either relax.", "free_sheet": {"structure": "2H", "lattice_A": [3.304, 3.304], "ionisation_energy_eV": 5.622, "electron_affinity_eV": 3.817}, "values": {"electron_barrier_eV": 1.659, "hole_barrier_eV": 0.147, "work_function_of_slab_underside_eV": 5.79, "vacuum_level_change_on_adding_sheet_eV": -0.306, "rigid_work_of_separation_J_per_m2": 0.375, "spacing_between_outer_planes_A": 3.148}, "cells": [{"contact_thickness": "2 layers", "contact_strains": [0.0075, 0.0075], "area_A2": 9.45, "weight": 0.81, "values": {"electron_barrier_eV": 1.672, "hole_barrier_eV": 0.133, "work_function_of_slab_underside_eV": 5.825, "vacuum_level_change_on_adding_sheet_eV": -0.326, "rigid_work_of_separation_J_per_m2": 0.387, "spacing_between_outer_planes_A": 3.096}, "largest_force_eV_per_A": 0.038, "structure_from_learned_potential": {"cell_A": [[3.304, 0.0, 0.0], [-1.652, 2.861, 0.0], [0.0, 0.0, 35.042]], "symbols": ["Mo", "Se", "Se", "S", "Nb", "C", "Nb", "S", "S", "Nb", "C", "Nb", "S"], "positions_A": [[0.004, 1.908, 26.386], [0.004, 3.815, 28.042], [0.005, 3.815, 24.733], [-0.001, 0.001, 21.485], [1.651, 0.952, 19.87], [-0.002, 1.91, 18.695], [-0.001, 0.001, 17.517], [1.652, 0.954, 15.907], [0.0, 0.0, 12.584], [1.652, 0.954, 10.972], [0.0, 1.907, 9.792], [0.0, 0.0, 8.614], [1.652, 0.954, 7.0]]}, "structure_after_dft": {"cell_A": [[3.304, 0.0, 0.0], [-1.652, 2.861, 0.0], [0.0, 0.0, 35.042]], "symbols": ["Mo", "Se", "Se", "S", "Nb", "C", "Nb", "S", "S", "Nb", "C", "Nb", "S"], "positions_A": [[0.005, 1.91, 26.163], [0.005, 3.818, 27.821], [0.005, 3.817, 24.506], [0.0, -0.0, 21.411], [1.652, 0.954, 19.799], [0.0, 1.907, 18.612], [0.0, -0.0, 17.429], [1.652, 0.954, 15.814], [0.0, 0.0, 12.813], [1.652, 0.954, 11.201], [0.0, 1.907, 10.015], [0.0, 0.0, 8.832], [1.652, 0.954, 7.22]]}}, {"contact_thickness": "2 layers", "contact_strains": [-0.032, -0.032], "area_A2": 113.42, "weight": 0.19, "values": {"electron_barrier_eV": 1.599, "hole_barrier_eV": 0.206, "work_function_of_slab_underside_eV": 5.641, "vacuum_level_change_on_adding_sheet_eV": -0.219, "rigid_work_of_separation_J_per_m2": 0.324, "spacing_between_outer_planes_A": 3.371}, "largest_force_eV_per_A": 0.005, "structure_from_learned_potential": {"cell_A": [[0.0, 11.444, 0.0], [-9.911, -5.722, 0.0], [0.0, 0.0, 35.662]], "symbols": ["Mo", "Se", "Se", "Mo", "Se", "Se", "Mo", "Se", "Se", "Mo", "Se", "Se", "Mo", "Se", "Se", "Mo", "Se", "Se", "Mo", "Se", "Se", "Mo", "Se", "Se", "Mo", "Se", "Se", "Mo", "Se", "Se", "Mo", "Se", "Se", "Mo", "Se", "Se", "S", "S", "S", "S", "S", "S", "S", "S", "S", "S", "S", "S", "S", "Nb", "Nb", "Nb", "Nb", "Nb", "Nb", "Nb", "Nb", "Nb", "Nb", "Nb", "Nb", "Nb", "C", "C", "C", "C", "C", "C", "C", "C", "C", "C", "C", "C", "C", "Nb", "Nb", "Nb", "Nb", "Nb", "Nb", "Nb", "Nb", "Nb", "Nb", "Nb", "Nb", "Nb", "S", "S", "S", "S", "S", "S", "S", "S", "S", "S", "S", "S", "S", "S", "S", "S", "S", "S", "S", "S", "S", "S", "S", "S", "S", "S", "Nb", "Nb", "Nb", "Nb", "Nb", "Nb", "Nb", "Nb", "Nb", "Nb", "Nb", "Nb", "Nb", "C", "C", "C", "C", "C", "C", "C", "C", "C", "C", "C", "C", "C", "Nb", "Nb", "Nb", "Nb", "Nb", "Nb", "Nb", "Nb", "Nb", "Nb", "Nb", "Nb", "Nb", "S", "S", "S", "S", "S", "S", "S", "S", "S", "S", "S", "S", "S"], "positions_A": [[-10.007, 4.428, 27.008], [-10.012, 6.336, 28.662], [-10.014, 6.341, 25.354], [-6.707, 4.427, 27.006], [-6.708, 6.333, 28.662], [-6.705, 6.335, 25.349], [-8.359, 7.289, 27.004], [-8.362, 9.195, 28.658], [-8.362, 9.194, 25.345], [-10.013, 10.148, 27.0], [-10.008, 12.053, 28.658], [-10.006, 12.057, 25.346], [-5.054, 7.282, 27.006], [-5.058, 9.189, 28.661], [-5.049, 9.183, 25.35], [-6.708, 10.142, 27.001], [-6.71, 12.049, 28.658], [-6.706, 12.048, 25.346], [-8.357, 13.008, 27.001], [-8.357, 14.914, 28.66], [-8.354, 14.923, 25.349], [-1.749, 7.283, 27.005], [-1.748, 9.191, 28.662], [-1.742, 9.194, 25.356], [-3.403, 10.141, 27.009], [-3.408, 12.052, 28.662], [-3.408, 12.047, 25.358], [-5.061, 13.005, 27.006], [-5.058, 14.913, 28.662], [-5.061, 14.913, 25.35], [-1.757, 13.01, 27.008], [-1.754, 14.918, 28.66], [-1.761, 14.917, 25.349], [-3.408, 15.868, 27.005], [-3.402, 17.774, 28.662], [-3.4, 17.773, 25.349], [-0.003, -0.006, 21.866], [-0.757, 3.08, 21.874], [-3.046, 0.889, 21.863], [-5.341, -1.306, 21.873], [-7.626, -3.52, 21.878], [-1.531, 6.166, 21.878], [-3.809, 3.968, 21.877], [-6.098, 1.769, 21.877], [-8.389, -0.436, 21.878], [-2.299, 9.25, 21.866], [-4.583, 7.051, 21.879], [-6.865, 4.841, 21.879], [-9.159, 2.64, 21.875], [-8.132, 6.161, 20.204], [-8.894, -2.2, 20.205], [-1.269, 1.321, 20.198], [-3.563, -0.878, 20.197], [-5.848, -3.079, 20.206], [-9.661, 0.878, 20.205], [-2.034, 4.401, 20.205], [-4.323, 2.206, 20.202], [-6.611, 0.004, 20.204], [-0.513, 9.68, 20.199], [-2.802, 7.481, 20.204], [-5.085, 5.283, 20.208], [-7.374, 3.082, 20.206], [-9.401, -3.959, 18.981], [-0.256, 4.843, 18.982], [-2.542, 2.645, 18.98], [-4.832, 0.447, 18.98], [-7.117, -1.756, 18.982], [-1.022, 7.922, 18.981], [-3.307, 5.723, 18.983], [-5.594, 3.526, 18.983], [-7.882, 1.324, 18.982], [-1.781, -0.438, 18.978], [-4.07, 8.806, 18.981], [-6.354, 6.606, 18.983], [-8.643, 4.404, 18.981], [0.0, 0.002, 17.76], [-0.762, 3.083, 17.76], [-3.051, 0.884, 17.76], [-5.339, -1.317, 17.76], [-7.624, -3.519, 17.761], [-1.527, 6.163, 17.761], [-3.814, 3.964, 17.762], [-6.102, 1.764, 17.761], [-8.388, -0.438, 17.761], [-2.29, 9.244, 17.76], [-4.576, 7.044, 17.762], [-6.863, 4.844, 17.762], [-9.151, 2.642, 17.761], [-8.132, 6.162, 16.092], [-8.894, -2.201, 16.092], [-1.271, 1.32, 16.092], [-3.558, -0.88, 16.092], [-5.845, -3.081, 16.092], [-9.657, 0.88, 16.092], [-2.033, 4.402, 16.092], [-4.32, 2.201, 16.092], [-6.607, 0.0, 16.092], [-0.508, 9.684, 16.092], [-2.795, 7.483, 16.092], [-5.083, 5.282, 16.092], [-7.37, 3.081, 16.092], [0.0, 0.0, 12.786], [-0.762, 3.081, 12.786], [-3.05, 0.88, 12.786], [-5.337, -1.32, 12.786], [-7.624, -3.521, 12.786], [-1.525, 6.162, 12.786], [-3.812, 3.962, 12.786], [-6.099, 1.761, 12.786], [-8.386, -0.44, 12.786], [-2.287, 9.243, 12.786], [-4.574, 7.043, 12.786], [-6.862, 4.842, 12.786], [-9.149, 2.641, 12.786], [-8.132, 6.162, 11.116], [-8.894, -2.201, 11.116], [-1.271, 1.32, 11.116], [-3.558, -0.88, 11.116], [-5.845, -3.081, 11.116], [-9.657, 0.88, 11.116], [-2.033, 4.402, 11.116], [-4.32, 2.201, 11.116], [-6.607, 0.0, 11.116], [-0.508, 9.684, 11.116], [-2.795, 7.483, 11.116], [-5.083, 5.282, 11.116], [-7.37, 3.081, 11.116], [-9.403, -3.962, 9.893], [-0.254, 4.842, 9.893], [-2.541, 2.641, 9.893], [-4.828, 0.44, 9.893], [-7.116, -1.761, 9.893], [-1.016, 7.923, 9.893], [-3.304, 5.722, 9.893], [-5.591, 3.521, 9.893], [-7.878, 1.32, 9.893], [-1.779, -0.44, 9.893], [-4.066, 8.803, 9.893], [-6.353, 6.602, 9.893], [-8.64, 4.402, 9.893], [0.0, 0.0, 8.671], [-0.762, 3.081, 8.671], [-3.05, 0.88, 8.671], [-5.337, -1.32, 8.671], [-7.624, -3.521, 8.671], [-1.525, 6.162, 8.671], [-3.812, 3.962, 8.671], [-6.099, 1.761, 8.671], [-8.386, -0.44, 8.671], [-2.287, 9.243, 8.671], [-4.574, 7.043, 8.671], [-6.862, 4.842, 8.671], [-9.149, 2.641, 8.671], [-8.132, 6.162, 7.0], [-8.894, -2.201, 7.0], [-1.271, 1.32, 7.0], [-3.558, -0.88, 7.0], [-5.845, -3.081, 7.0], [-9.657, 0.88, 7.0], [-2.033, 4.402, 7.0], [-4.32, 2.201, 7.0], [-6.607, 0.0, 7.0], [-0.508, 9.684, 7.0], [-2.795, 7.483, 7.0], [-5.083, 5.282, 7.0], [-7.37, 3.081, 7.0]]}, "structure_after_dft": {"cell_A": [[0.0, 11.444, 0.0], [-9.911, -5.722, 0.0], [0.0, 0.0, 35.662]], "symbols": ["Mo", "Se", "Se", "Mo", "Se", "Se", "Mo", "Se", "Se", "Mo", "Se", "Se", "Mo", "Se", "Se", "Mo", "Se", "Se", "Mo", "Se", "Se", "Mo", "Se", "Se", "Mo", "Se", "Se", "Mo", "Se", "Se", "Mo", "Se", "Se", "Mo", "Se", "Se", "S", "S", "S", "S", "S", "S", "S", "S", "S", "S", "S", "S", "S", "Nb", "Nb", "Nb", "Nb", "Nb", "Nb", "Nb", "Nb", "Nb", "Nb", "Nb", "Nb", "Nb", "C", "C", "C", "C", "C", "C", "C", "C", "C", "C", "C", "C", "C", "Nb", "Nb", "Nb", "Nb", "Nb", "Nb", "Nb", "Nb", "Nb", "Nb", "Nb", "Nb", "Nb", "S", "S", "S", "S", "S", "S", "S", "S", "S", "S", "S", "S", "S", "S", "S", "S", "S", "S", "S", "S", "S", "S", "S", "S", "S", "S", "Nb", "Nb", "Nb", "Nb", "Nb", "Nb", "Nb", "Nb", "Nb", "Nb", "Nb", "Nb", "Nb", "C", "C", "C", "C", "C", "C", "C", "C", "C", "C", "C", "C", "C", "Nb", "Nb", "Nb", "Nb", "Nb", "Nb", "Nb", "Nb", "Nb", "Nb", "Nb", "Nb", "Nb", "S", "S", "S", "S", "S", "S", "S", "S", "S", "S", "S", "S", "S"], "positions_A": [[-10.004, 4.431, 26.82], [-10.008, 6.34, 28.476], [-10.012, 6.344, 25.168], [-6.705, 4.43, 26.815], [-6.705, 6.336, 28.472], [-6.703, 6.337, 25.154], [-8.356, 7.292, 26.814], [-8.359, 9.199, 28.468], [-8.359, 9.196, 25.15], [-10.011, 10.15, 26.808], [-10.005, 12.054, 28.467], [-10.006, 12.058, 25.149], [-5.05, 7.283, 26.816], [-5.056, 9.191, 28.473], [-5.046, 9.184, 25.16], [-6.705, 10.145, 26.81], [-6.71, 12.052, 28.469], [-6.706, 12.05, 25.151], [-8.356, 13.011, 26.808], [-8.354, 14.916, 28.472], [-8.353, 14.927, 25.156], [-1.746, 7.284, 26.814], [-1.745, 9.191, 28.476], [-1.74, 9.196, 25.17], [-3.401, 10.143, 26.822], [-3.406, 12.055, 28.477], [-3.408, 12.049, 25.172], [-5.06, 13.008, 26.816], [-5.057, 14.916, 28.473], [-5.06, 14.915, 25.156], [-1.754, 13.013, 26.821], [-1.751, 14.922, 28.472], [-1.762, 14.917, 25.157], [-3.406, 15.87, 26.815], [-3.399, 17.776, 28.473], [-3.398, 17.774, 25.155], [0.0, -0.009, 21.777], [-0.753, 3.077, 21.786], [-3.043, 0.884, 21.774], [-5.339, -1.31, 21.784], [-7.622, -3.523, 21.792], [-1.528, 6.161, 21.792], [-3.805, 3.963, 21.793], [-6.097, 1.766, 21.79], [-8.386, -0.439, 21.794], [-2.296, 9.245, 21.776], [-4.579, 7.047, 21.794], [-6.862, 4.837, 21.795], [-9.156, 2.635, 21.788], [-8.129, 6.161, 20.12], [-8.891, -2.201, 20.119], [-1.266, 1.32, 20.113], [-3.56, -0.878, 20.113], [-5.845, -3.079, 20.121], [-9.659, 0.878, 20.119], [-2.031, 4.4, 20.12], [-4.32, 2.205, 20.118], [-6.609, 0.004, 20.119], [-0.51, 9.68, 20.114], [-2.799, 7.48, 20.118], [-5.083, 5.282, 20.124], [-7.372, 3.081, 20.121], [-9.399, -3.962, 18.902], [-0.253, 4.84, 18.904], [-2.54, 2.642, 18.902], [-4.83, 0.444, 18.902], [-7.114, -1.759, 18.904], [-1.019, 7.92, 18.902], [-3.304, 5.72, 18.905], [-5.592, 3.523, 18.905], [-7.88, 1.322, 18.904], [-1.779, -0.44, 18.899], [-4.067, 8.803, 18.902], [-6.352, 6.603, 18.905], [-8.64, 4.401, 18.903], [0.001, -0.0, 17.687], [-0.761, 3.082, 17.688], [-3.05, 0.882, 17.686], [-5.338, -1.32, 17.688], [-7.623, -3.521, 17.689], [-1.525, 6.161, 17.688], [-3.812, 3.962, 17.689], [-6.1, 1.762, 17.688], [-8.386, -0.44, 17.689], [-2.288, 9.242, 17.687], [-4.575, 7.042, 17.689], [-6.861, 4.842, 17.689], [-9.149, 2.64, 17.688], [-8.132, 6.162, 16.019], [-8.894, -2.201, 16.019], [-1.271, 1.32, 16.019], [-3.558, -0.88, 16.019], [-5.845, -3.081, 16.019], [-9.657, 0.88, 16.019], [-2.033, 4.402, 16.019], [-4.32, 2.201, 16.019], [-6.607, 0.0, 16.019], [-0.508, 9.684, 16.019], [-2.795, 7.483, 16.019], [-5.083, 5.282, 16.019], [-7.37, 3.081, 16.019], [0.0, 0.0, 12.964], [-0.762, 3.081, 12.964], [-3.05, 0.88, 12.964], [-5.337, -1.32, 12.964], [-7.624, -3.521, 12.964], [-1.525, 6.162, 12.964], [-3.812, 3.962, 12.964], [-6.099, 1.761, 12.964], [-8.386, -0.44, 12.964], [-2.287, 9.243, 12.964], [-4.574, 7.043, 12.964], [-6.862, 4.842, 12.964], [-9.149, 2.641, 12.964], [-8.132, 6.162, 11.295], [-8.894, -2.201, 11.295], [-1.271, 1.32, 11.295], [-3.558, -0.88, 11.295], [-5.845, -3.081, 11.295], [-9.657, 0.88, 11.295], [-2.033, 4.402, 11.295], [-4.32, 2.201, 11.295], [-6.607, 0.0, 11.295], [-0.508, 9.684, 11.295], [-2.795, 7.483, 11.295], [-5.083, 5.282, 11.295], [-7.37, 3.081, 11.295], [-9.403, -3.962, 10.079], [-0.254, 4.842, 10.079], [-2.541, 2.641, 10.079], [-4.828, 0.44, 10.079], [-7.116, -1.761, 10.079], [-1.016, 7.923, 10.079], [-3.304, 5.722, 10.079], [-5.591, 3.521, 10.079], [-7.878, 1.32, 10.079], [-1.779, -0.44, 10.079], [-4.066, 8.803, 10.079], [-6.353, 6.602, 10.079], [-8.64, 4.402, 10.079], [0.0, 0.0, 8.864], [-0.762, 3.081, 8.864], [-3.05, 0.88, 8.864], [-5.337, -1.32, 8.864], [-7.624, -3.521, 8.864], [-1.525, 6.162, 8.864], [-3.812, 3.962, 8.864], [-6.099, 1.761, 8.864], [-8.386, -0.44, 8.864], [-2.287, 9.243, 8.864], [-4.574, 7.043, 8.864], [-6.862, 4.842, 8.864], [-9.149, 2.641, 8.864], [-8.132, 6.162, 7.194], [-8.894, -2.201, 7.194], [-1.271, 1.32, 7.194], [-3.558, -0.88, 7.194], [-5.845, -3.081, 7.194], [-9.657, 0.88, 7.194], [-2.033, 4.402, 7.194], [-4.32, 2.201, 7.194], [-6.607, 0.0, 7.194], [-0.508, 9.684, 7.194], [-2.795, 7.483, 7.194], [-5.083, 5.282, 7.194], [-7.37, 3.081, 7.194]]}}], "run_times": ["starting structure from the learned potential PET-MAD, 2 runs (13 to 166 atoms): 26 to 64 s each on 16 vCPUs (AMD EPYC).", "r²SCAN+rVV10 relaxation in our DFT code (13 atoms): 34 s on 16 vCPUs (AMD EPYC).", "r²SCAN+rVV10 single point in our DFT code (13 atoms): 24 s on 16 vCPUs (AMD EPYC).", "r²SCAN+rVV10 single points on the whole and its two parts in our DFT code (13 atoms): 41 s on 16 vCPUs (AMD EPYC).", "r²SCAN+rVV10 relaxation in our DFT code (166 atoms): 1,097 s on 60 vCPUs (AMD EPYC).", "r²SCAN+rVV10 single point in our DFT code (166 atoms): 395 s on 60 vCPUs (AMD EPYC).", "r²SCAN+rVV10 single points on the whole and its two parts in our DFT code (166 atoms): 263 s on 60 vCPUs (AMD EPYC)."]}